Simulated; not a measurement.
{"formula": "RuBr2Cl2", "space_group": "Cmmm", "property": "band gap", "method": {"name": "HSE06, without phonons or spin–orbit coupling", "program": "dft", "known_error": "In our one test on a magnet of a 4d or 5d metal HSE06's gap was about 2 eV wider than the measured one, and in 44 magnetic insulators of 3d metals it missed by 0.7 eV on average."}, "notes": ["Whether the gap is direct is judged in the zone of the magnetic cell, which is twice as large as the crystal's primitive cell and folds its bands.", "The remaining notes are on the crystal's structure and ground state.", "r²SCAN+rVV10 can choose the wrong magnetic order, or give one to a crystal that really has none."], "caution": "The crystal's structure or ground state is in some doubt; see the notes after the results.", "structure": {"cell": {"a": 7.891, "b": 8.569, "c": 3.702}, "sites": [["Ru", "2a", 0, 0, 0], ["Br", "4j", 0, 0.199, 0.5], ["Cl", "4g", 0.2866, 0, 0]], "relaxed_in": "r²SCAN+rVV10", "starting_structure": "a calculated one, made by putting other elements into a structure from the Materials Project or the Crystallography Open Database and relaxing it with the learned potential PET-OMat"}, "values": {"band_gap_eV": 1.78, "gap_type": "indirect", "least_direct_gap_eV": 1.9}, "ground_state": {"method": "r²SCAN+rVV10", "program": "dft", "energy_above_hull_meV_per_atom": 0, "band_gap_eV": 0.68, "magnetic_order": "antiferromagnetic"}, "notes_on_the_results": {"notes": ["The remaining notes are on the crystal's structure and ground state.", "The ground state leaves out spin–orbit coupling, which is strong on Ru, and can change or remove the moments, and with them the order and any gap."]}, "run_times": {"this_property": ["HSE06 single point with band energies (10 atoms, 32 k-points, bands at 4 k-points, spin-polarised): 38 s on 16 vCPUs (Intel Xeon)."]}}